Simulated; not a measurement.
{"formula": "La5Fe2Au", "space_group": "I4/mcm", "property": "altermagnetism and spin splitting", "method": {"name": "r²SCAN", "program": "The DFT code and BoltzTraP2 26.3.1", "known_error": "Its classing of a given order agreed with a second analysis for all 137 antiferromagnets in our tests, and r²SCAN overstated the largest splitting by 40% in the one metal that we set against photoemission (Yang et al., arXiv:2405.12575)."}, "notes": ["The remaining notes are on the crystal's structure and ground state.", "r²SCAN puts the magnetic metals Cr, Fe and Co too low in energy beside many of their compounds, so one that has been made can seem unstable, most of all where that element is among its competing phases.", "r²SCAN can give a metal moments that are too large, or that the real one lacks, and can choose the wrong order."], "values": {"is_altermagnet": true, "largest_spin_moment_within_a_sphere_μB": 2.58, "wave_type": "d", "mean_splitting_in_the_top_1_eV_of_filled_states_eV": 0.061, "mean_splitting_in_the_bottom_1_eV_of_empty_states_eV": 0.056, "largest_splitting_in_those_filled_states_eV": 0.283, "largest_spin_polarisation_of_a_current_percent": 8, "is_clearly_below_other_sorts_of_order": null, "best_other_order_less_best_altermagnet_meV_per_magnetic_atom": 27}, "structure": {"cell": {"a": 7.552, "c": 15.754}, "sites": [["La", "4c", 0, 0, 0], ["La", "16l", 0.1744, 0.6744, 0.1424], ["Fe", "8h", 0.3921, 0.8921, 0], ["Au", "4a", 0, 0, 0.25]], "relaxed_in": "r²SCAN", "starting_structure": "a guess, made by putting other elements into a known structure and scaling its cell"}, "ground_state": {"method": "r²SCAN", "program": "dft", "energy_above_hull_meV_per_atom": 121, "magnetic_order": "antiferromagnetic"}, "notes_on_the_results": {"notes": ["In the calculated order, spins are parallel out to 2.30 Å, and opposed in all of the Fe–Fe pairs at 4.34 Å and in none at 6.14 Å. The real crystal's pattern can be another.", "It is an altermagnet, of d-wave type. No translation or inversion takes one spin's atoms to the other's, but a fourfold rotation does. So the two spins' bands are split, with a sign that changes across two surfaces through Γ. Of the orders that were searched, the best that isn't an altermagnet lies 27 meV per Fe higher. That compares the best order of each sort on the structure and k-points of the search's rougher runs, and so leaves out what each gains by relaxing. The two oppose about the same shares of the near pairs of spins, so a list of orders by those shares may show them as one. An order that alternates from cell to cell is no altermagnet. For each of the 3 distinct ways to double the cell, the one that is most like this order was also run, with no atom moved from this order's own relaxed structure. The lowest of those, which alternates across the (001) planes, lies 28 meV per Fe higher. The energy that is given for the best other order counts the lowest of the doubled cells too.", "The splittings leave out spin–orbit coupling, and are between each band and the same band of the other spin at its k-point. A mean splitting is over a mesh of 251 k-points that is skewed to keep off the planes where symmetry allows no splitting. The largest splitting found in the top 1 eV of the filled states is 0.28 eV, between −0.12 and +0.16 eV from the Fermi level, at a point near k = (0.5, 0.17, 0). Bands are paired in order of energy, which understates a splitting where they cross. By BoltzTraP2, at 300 K and with one relaxation time for both spins, a current is polarised by up to 8%, one way along [1 1 0] and the other way along [1 −1 0]. Here k is in the reciprocal axes of the conventional cell."]}, "run_times": {"this_property": ["r²SCAN single point with band energies (16 atoms, 200 k-points, bands at 125 k-points, spin-polarised): 1.7 min on 16 vCPUs (AMD EPYC).", "BoltzTraP2, band interpolation and Boltzmann transport for one spin (16 atoms, 12 bands, 86 irreducible k-points): 2 s on 16 vCPUs (AMD EPYC).", "r²SCAN single point, 4 runs (spin-polarised): from 42 s (16 atoms, 128 k-points) to 5.5 min (32 atoms, 64 k-points) on 16 vCPUs, summing to 8.9 min.", "Together these used 2.9 vCPU-hours."]}}